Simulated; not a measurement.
{"formula": "CaMg8Pd4", "space_group": "I4/mmm", "property": "Bader charges", "method": {"name": "r²SCAN, with Bader's analysis of the density", "program": "our DFT code", "known_error": "In our tests on over 100 crystals, our DFT code's and VASP's mean charges of an element differed by 0.01 e in the median, and by about 0.3 e at most, in perchlorates, where our DFT code's match a calculation with all the electrons."}, "notes": ["A Bader charge is not an oxidation state: in a salt it's usually smaller, and in an alloy it also counts how the atoms share the space.", "Our own script averages the atoms' charges, and gives any maximum of the density on a bond between two like atoms of a non-metal or metalloid to those atoms.", "Electrons between the atoms, as in an electride, count as an atom's unless the density has a maximum there."], "structure": {"cell": {"a": 9.388, "c": 5.662}, "sites": [["Ca", "2a", 0, 0, 0], ["Mg", "8i", 0.3349, 0, 0], ["Mg", "8j", 0.2767, 0.5, 0], ["Pd", "8f", 0.25, 0.25, 0.25]], "relaxed_in": "r²SCAN", "starting_structure": "a calculated one from the Alexandria database"}, "values": {"mean_charges_e": {"Ca": 1.33, "Mg": 1.3, "Pd": -2.92}, "mean_basin_volumes_Å3": {"Ca": 15.4, "Mg": 9.0, "Pd": 40.4}}, "ground_state": {"method": "r²SCAN", "program": "our DFT code", "energy_above_hull_meV_per_atom": 29, "magnetic_order": "none"}, "run_times": {"this_property": ["Our DFT code, r²SCAN single point with Bader charges (13 atoms, 360 k-points): 21 s on 4 vCPUs (AMD EPYC)."]}}